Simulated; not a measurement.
{"material": "amorphous SiO₂/largely crystalline HfO₂ with an oxide layer of 75% Mo and 25% Pa", "family": "dipole layers between amorphous silica and largely crystalline hafnia", "design": {"dopant": "Pa", "codopant": "Mo", "share": 75}, "added_cations_1e14_per_cm2": {"Mo": 5.44, "Pa": 1.81}, "method": "Learned potentials made this structure. NEP89 quenched the two films, and PET-MAD relaxed them, and then, with every mass set to 25 u, melted the middle of the stack at 5000 K, held it at 3200 K for 4.5 ps, cooled it to 1400 K in 9 ps and then to 100 K, and relaxed it. r²SCAN at 500 eV (PAW, Γ point, dipole correction) then relaxed it for up to 12 steps, towards 0.12 eV/Å. Atoms tagged 0 stayed where the potentials put them, and those tagged 2 moved as one body. The undoped stacks' and crystalline oxides' values were calculated beforehand in the DFT code, with the same PAW files. A threshold shift is the vacuum step of a blank, which is the same stack with a layer of HfO₂, less this stack's.", "check_against_measurements": "This method missed its check: for six elements, differences between mean shifts were 0.32 V off, where 0.25 was allowed and predicting no change gives 0.44. That supports a large change's direction, and not its size. The other quantities are unchecked. No measured shift was compared for Mo. No measured shift was compared for Pa.", "limits": "There is no silicon channel, gate metal or fixed charge, and the layer was put at the interface by hand. The potentials have no explicit long-range electrostatics. PET-MAD's energies favour large dipoles more than r²SCAN's do, so it probably exaggerates differences between layers. The slab's free faces can set its gap. The melt's height is fixed by an assumed volume for each oxide, which the added thickness mostly repeats.", "note": "This is one small glass. Its step scatters from glass to glass by 0.6 to 1.2 V, depending on the layer, so only the mean of many is a prediction. A state's shares are as the DFT code divides it among the atoms, and another division would give other shares.", "zero_of_the_shifts": "The blank only adds HfO₂ to HfO₂, which should shift nothing, yet its vacuum step lies 0.26 ± 0.05 V from that of the stack with no layer, for an unknown cause. So the zero of these shifts is unsure by about that much, and those from the blank were mostly more negative than the measured ones. This layer's mean shift is negative from the blank and positive from the stack with no layer, so the calculation doesn't show which way it moves a threshold.", "threshold_shift_of_all_cells_V": {"mean": -0.238, "standard_error": 0.08, "cells": 124, "mean_from_the_stack_with_no_layer": 0.026}, "r2SCAN": {"vacuum_step_hafnia_less_silica_eV": -1.288, "slab_gap_eV": 1.589, "highest_filled_state_shares": {"O": 0.66, "Si": 0.0, "Hf": 0.01, "Mo": 0.01, "Pa": 0.32}, "lowest_empty_state_shares": {"O": 0.36, "Si": 0.0, "Hf": 0.05, "Mo": 0.58, "Pa": 0.0}, "threshold_shift_V": -0.338, "largest_force_left_eV_per_angstrom": 0.244, "dopants": {"Mo": {"effective_coordination_number": 4.15, "oxygen_bond_angstrom": 1.8, "share_of_its_oxygens_on_Si": 0.08, "share_of_its_oxygens_on_Hf": 0.52}, "Pa": {"effective_coordination_number": 3.04, "oxygen_bond_angstrom": 2.008, "share_of_its_oxygens_on_Si": 0.0, "share_of_its_oxygens_on_Hf": 0.57}}, "Si_O_Si_bridges": 47, "oxygens_on_one_Si": 2, "O_O_bonds": 0}, "structure_from_the_learned_potentials": {"cell_angstrom": [10.5, 10.5, 31.0], "elements": "O O O Si O Si Si Si O O O O O O Si O Si Si O O O O O O Si O Si O O Si Si Si O Si O O O Si Si O O O O O O O O Si O O O Si O Si O O O O O O Si O Si O Si O Si O Si O Si O O O O O O O Hf O O O O O O Hf Hf Hf O Hf O Hf O O Hf O O O O O O O O O O Hf O O Hf O O O O Hf O Hf Hf O O O O Hf O Hf O O Hf O O O Hf Hf O O Hf Hf Hf Hf O Hf Hf O O Hf O O O O O O O O O Mo O Pa O Mo O Mo O O O O O O Mo O Pa Mo Mo O O O O", "tags": "1010001111111110011110001100010101011111001110111010111000000010011100001121121121221222111112221212112112221122111122222121122111112122222122211111111111111111111111111111111", "positions_angstrom": [[3.548, 7.953, 10.575], [4.009, 0.845, 5.987], [1.148, 1.389, 12.323], [4.506, 9.771, 6.102], [3.148, 3.468, 6.454], [2.521, 4.906, 7.05], [3.23, 4.89, 9.981], [9.112, 2.966, 9.512], [5.447, 10.39, 12.557], [10.079, 5.806, 12.078], [9.361, 2.68, 12.783], [8.292, 5.946, 19.865], [1.795, 5.459, 10.464], [7.915, 3.041, 10.616], [5.299, 1.493, 12.348], [4.399, 2.02, 8.347], [7.486, 9.611, 6.293], [3.992, 1.98, 9.906], [7.523, 3.48, 15.62], [3.004, 0.794, 10.43], [10.174, 9.008, 12.642], [7.993, 0.663, 6.152], [10.472, 0.589, 6.536], [8.596, 8.468, 5.879], [6.208, 9.405, 11.559], [8.212, 7.304, 12.71], [9.773, 7.464, 6.435], [3.448, 8.718, 5.39], [9.188, 4.302, 8.564], [2.584, 0.694, 12.015], [3.411, 1.947, 7.049], [8.802, 5.857, 13.089], [0.634, 7.739, 5.545], [0.326, 2.747, 12.021], [2.069, 1.305, 7.707], [2.422, 9.59, 12.278], [1.92, 6.919, 12.511], [8.833, 8.521, 11.846], [1.17, 5.55, 11.959], [7.747, 4.694, 12.725], [2.666, 6.396, 6.342], [0.243, 10.16, 8.932], [9.091, 8.348, 10.267], [3.199, 3.328, 10.296], [1.244, 4.014, 12.536], [9.349, 5.873, 6.362], [5.882, 9.835, 10.025], [2.231, 8.185, 11.477], [1.09, 8.176, 10.338], [8.902, 1.745, 8.43], [5.337, 1.931, 10.787], [9.834, 4.478, 7.075], [4.544, 5.578, 10.669], [7.864, 3.147, 12.25], [10.474, 2.835, 10.417], [1.863, 9.152, 7.231], [10.144, 7.732, 8.011], [6.03, 9.548, 5.52], [9.42, 3.087, 6.27], [0.948, 4.583, 7.224], [9.185, 1.55, 6.83], [3.348, 5.159, 8.408], [4.933, 7.135, 10.495], [7.209, 9.273, 7.856], [2.166, 7.961, 6.116], [6.607, 2.314, 12.914], [10.407, 8.611, 9.35], [9.164, 5.766, 14.69], [1.078, 0.036, 7.592], [4.611, 9.432, 7.699], [5.838, 8.989, 8.654], [5.655, 7.423, 9.042], [3.095, 3.868, 21.242], [5.582, 2.592, 20.035], [1.665, 4.287, 25.557], [7.604, 1.075, 16.777], [8.314, 7.721, 21.728], [4.104, 0.778, 25.607], [9.571, 1.081, 20.388], [8.549, 3.332, 20.887], [1.7, 2.54, 23.6], [3.716, 5.868, 16.488], [1.664, 0.787, 25.554], [6.917, 7.782, 25.558], [8.426, 0.846, 22.035], [5.542, 4.281, 24.084], [0.294, 4.284, 24.082], [8.21, 6.03, 25.182], [0.751, 4.276, 22.078], [6.882, 2.279, 21.547], [2.882, 1.201, 21.497], [1.848, 6.106, 21.432], [0.994, 0.171, 19.685], [4.107, 4.28, 25.608], [5.542, 0.779, 24.085], [9.355, 0.783, 25.61], [0.571, 7.848, 21.736], [1.702, 9.532, 23.6], [9.026, 2.508, 18.487], [9.358, 4.282, 25.607], [3.258, 3.336, 18.596], [5.811, 6.064, 19.774], [9.673, 2.535, 23.792], [5.876, 3.923, 17.94], [6.974, 6.372, 16.586], [8.208, 9.53, 25.183], [9.678, 9.535, 23.794], [4.425, 2.53, 23.794], [7.336, 9.65, 21.43], [3.022, 7.894, 21.77], [6.952, 6.033, 23.598], [9.676, 6.032, 23.788], [0.39, 5.814, 20.026], [6.811, 2.015, 18.35], [5.681, 7.694, 21.938], [9.612, 4.267, 19.5], [8.207, 2.532, 25.184], [4.427, 9.529, 23.792], [6.953, 9.526, 23.601], [6.917, 4.284, 25.554], [1.666, 7.781, 25.551], [4.666, 4.334, 19.809], [1.703, 6.029, 23.595], [6.957, 7.132, 18.399], [3.953, 2.826, 15.855], [4.427, 6.03, 23.791], [0.291, 0.786, 24.084], [5.834, 0.582, 21.994], [0.502, 0.874, 21.973], [5.916, 4.362, 21.846], [1.988, 9.669, 21.388], [9.691, 7.602, 20.168], [9.358, 7.78, 25.604], [0.665, 2.728, 20.108], [0.294, 7.781, 24.079], [5.545, 7.779, 24.084], [2.958, 6.029, 25.18], [2.957, 2.532, 25.183], [4.107, 7.779, 25.608], [6.984, 6.177, 21.532], [2.958, 9.528, 25.182], [6.95, 2.53, 23.602], [6.914, 0.781, 25.554], [4.423, 7.876, 20.246], [5.85, 7.817, 11.656], [0.35, 2.959, 15.818], [6.51, 8.658, 19.755], [9.325, 4.984, 17.515], [0.813, 8.248, 18.973], [5.194, 5.035, 14.055], [9.168, 0.488, 14.512], [7.462, 0.92, 19.863], [10.375, 10.192, 17.25], [9.464, 6.459, 16.45], [4.956, 7.834, 18.014], [5.754, 4.603, 15.753], [0.622, 6.629, 16.489], [1.274, 9.738, 18.12], [3.723, 1.583, 12.838], [3.583, 2.063, 17.375], [2.248, 0.902, 17.336], [4.628, 8.147, 15.17], [3.343, 6.095, 20.031], [3.239, 9.426, 19.799], [8.915, 7.577, 18.002], [2.468, 8.738, 16.978], [3.862, 7.619, 16.567], [9.332, 8.27, 15.406], [9.213, 2.165, 16.105], [10.137, 9.529, 14.435], [1.808, 2.627, 21.548], [9.191, 9.587, 20.252], [1.23, 9.845, 14.872], [7.748, 9.696, 11.938], [5.014, 1.113, 17.806]]}, "structure_after_r2SCAN": {"cell_angstrom": [10.5, 10.5, 31.0], "elements": "O O O Si O Si Si Si O O O O O O Si O Si Si O O O O O O Si O Si O O Si Si Si O Si O O O Si Si O O O O O O O O Si O O O Si O Si O O O O O O Si O Si O Si O Si O Si O Si O O O O O O O Hf O O O O O O Hf Hf Hf O Hf O Hf O O Hf O O O O O O O O O O Hf O O Hf O O O O Hf O Hf Hf O O O O Hf O Hf O O Hf O O O Hf Hf O O Hf Hf Hf Hf O Hf Hf O O Hf O O O O O O O O O Mo O Pa O Mo O Mo O O O O O O Mo O Pa Mo Mo O O O O", "tags": "1010001111111110011110001100010101011111001110111010111000000010011100001121121121221222111112221212112112221122111122222121122111112122222122211111111111111111111111111111111", "positions_angstrom": [[3.539, 7.962, 10.524], [4.009, 0.845, 5.987], [1.183, 1.383, 12.285], [4.506, 9.771, 6.102], [3.148, 3.468, 6.454], [2.521, 4.906, 7.05], [3.219, 4.896, 9.979], [9.127, 2.965, 9.5], [5.462, 10.418, 12.545], [10.123, 5.866, 12.172], [9.397, 2.647, 12.729], [8.363, 6.434, 19.88], [1.777, 5.457, 10.455], [7.929, 3.042, 10.599], [5.326, 1.519, 12.341], [4.399, 2.02, 8.347], [7.486, 9.611, 6.293], [4.013, 1.999, 9.904], [7.483, 3.538, 16.371], [3.051, 0.792, 10.416], [10.154, 9.017, 12.61], [7.993, 0.663, 6.152], [10.472, 0.589, 6.536], [8.596, 8.468, 5.879], [6.2, 9.42, 11.547], [8.175, 7.304, 12.654], [9.773, 7.464, 6.435], [3.448, 8.718, 5.39], [9.188, 4.302, 8.564], [2.621, 0.695, 11.994], [3.411, 1.947, 7.049], [8.802, 5.903, 13.125], [0.634, 7.739, 5.545], [0.36, 2.74, 11.984], [2.069, 1.305, 7.707], [2.451, 9.594, 12.254], [1.978, 6.918, 12.489], [8.814, 8.528, 11.825], [1.189, 5.561, 11.967], [7.848, 4.67, 12.729], [2.666, 6.396, 6.342], [0.243, 10.16, 8.932], [9.078, 8.351, 10.249], [3.201, 3.334, 10.295], [1.26, 4.012, 12.512], [9.349, 5.873, 6.362], [5.876, 9.85, 10.015], [2.242, 8.189, 11.453], [1.082, 8.169, 10.333], [8.902, 1.745, 8.43], [5.36, 1.968, 10.785], [9.834, 4.478, 7.075], [4.526, 5.586, 10.678], [7.912, 3.139, 12.227], [10.5, 2.837, 10.383], [1.863, 9.152, 7.231], [10.144, 7.732, 8.011], [6.03, 9.548, 5.52], [9.42, 3.087, 6.27], [0.948, 4.583, 7.224], [9.185, 1.55, 6.83], [3.348, 5.159, 8.408], [4.923, 7.141, 10.489], [7.209, 9.273, 7.856], [2.166, 7.961, 6.116], [6.638, 2.338, 12.912], [10.4, 8.613, 9.349], [9.072, 5.907, 14.744], [1.078, 0.036, 7.592], [4.611, 9.432, 7.699], [5.838, 8.989, 8.654], [5.655, 7.423, 9.042], [3.289, 4.183, 21.231], [5.825, 3.207, 19.921], [1.765, 4.815, 25.541], [7.944, 1.154, 17.103], [8.375, 8.243, 21.71], [4.204, 1.306, 25.591], [9.657, 1.57, 20.325], [8.692, 3.859, 20.943], [1.8, 3.068, 23.585], [3.904, 6.502, 16.106], [1.764, 1.314, 25.538], [7.016, 8.309, 25.542], [8.526, 1.342, 22.005], [5.641, 4.809, 24.068], [0.393, 4.811, 24.066], [8.31, 6.558, 25.166], [0.922, 4.796, 22.056], [7.003, 2.796, 21.5], [3.005, 1.617, 21.531], [1.895, 6.699, 21.444], [1.065, 0.646, 19.672], [4.206, 4.808, 25.592], [5.641, 1.307, 24.069], [9.454, 1.31, 25.594], [0.637, 8.376, 21.727], [1.802, 10.059, 23.584], [9.265, 2.938, 18.579], [9.457, 4.81, 25.591], [3.258, 3.794, 18.632], [5.873, 6.591, 19.77], [9.773, 3.062, 23.776], [5.634, 4.548, 17.886], [7.101, 6.768, 16.638], [8.308, 10.057, 25.167], [9.778, 10.063, 23.778], [4.525, 3.057, 23.778], [7.421, 10.182, 21.394], [3.111, 8.487, 21.728], [7.051, 6.56, 23.582], [9.776, 6.56, 23.772], [0.468, 6.338, 20.055], [6.927, 2.571, 18.188], [5.74, 8.201, 21.921], [9.76, 4.733, 19.557], [8.307, 3.059, 25.169], [4.526, 10.056, 23.776], [7.052, 10.054, 23.585], [7.016, 4.812, 25.538], [1.766, 8.308, 25.535], [4.72, 4.843, 19.767], [1.802, 6.556, 23.579], [7.06, 7.642, 18.404], [3.973, 3.397, 15.82], [4.526, 6.557, 23.776], [0.39, 1.313, 24.068], [5.927, 1.115, 21.969], [0.602, 1.416, 21.958], [6.006, 4.877, 21.858], [2.09, 10.262, 21.37], [9.745, 8.102, 20.145], [9.458, 8.308, 25.588], [0.833, 3.231, 20.112], [0.393, 8.309, 24.063], [5.644, 8.307, 24.069], [3.057, 6.557, 25.164], [3.056, 3.059, 25.167], [4.206, 8.307, 25.592], [7.049, 6.686, 21.517], [3.058, 10.056, 25.166], [7.05, 3.058, 23.586], [7.013, 1.308, 25.538], [4.499, 8.373, 20.208], [5.818, 7.843, 11.655], [0.441, 3.237, 15.943], [6.56, 9.172, 19.735], [9.396, 5.404, 17.613], [0.904, 8.675, 18.934], [5.704, 5.516, 14.058], [9.616, 0.721, 14.537], [7.573, 1.485, 19.841], [10.681, 10.64, 17.169], [9.439, 6.777, 16.445], [5.052, 8.277, 17.972], [5.88, 5.021, 15.796], [0.595, 6.995, 16.344], [1.503, 10.141, 18.163], [3.745, 1.6, 12.825], [3.677, 2.614, 17.352], [2.448, 1.368, 17.326], [4.921, 8.95, 15.158], [3.413, 6.575, 20.097], [3.252, 9.893, 19.657], [9.019, 8.011, 17.998], [2.632, 9.184, 16.961], [4.086, 8.215, 16.425], [9.168, 8.522, 15.366], [9.444, 2.232, 16.296], [10.214, 9.589, 14.387], [1.925, 3.1, 21.568], [9.259, 10.078, 20.2], [1.345, 9.484, 14.789], [7.742, 9.713, 11.92], [5.152, 1.676, 17.719]]}, "run_times": ["melt and quench of 2 cells with the learned potential PET-MAD, 64 runs (175 atoms): 2,319 to 5,600 s each on 4 vCPUs (AMD EPYC, Intel Xeon).", "r²SCAN relaxation, 127 runs (175 atoms): 278 to 2,631 s each on 16 vCPUs (AMD EPYC, Intel Xeon).", "HSE06 single point, 4 runs (175 atoms): 526 to 1,227 s each on 16 vCPUs (AMD EPYC, Intel Xeon)."]}